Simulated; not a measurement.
{"formula": "C12H8N2O4Se", "space_group": "C2/c", "property": "effective masses", "method": {"name": "r²SCAN+rVV10 without spin–orbit coupling or phonons, as the bare bands' conductivity masses, averaged over each edge's carriers at 300 K", "program": "The DFT code and BoltzTraP2 26.3.1", "known_error": "We have no test on crystals of molecules or on bands as narrow as its electrons', whose masses depend strongly on the functional, and whose real carriers often hop as small polarons."}, "notes": ["A carrier's mass is the harmonic mean over directions.", "The distance to the next band is the least at one k-point, among the states within 0.1 eV of the edge.", "Coordinates of k are in the reciprocal axes of the conventional cell."], "caution": "The crystal's structure or ground state is in some doubt; see the notes after the results.", "values": {"electron_mass_mₑ": 4.1, "electron_masses_by_direction_mₑ": {"at 4° from [101]": 1.6, "at 21° from a": 18, "along b": 35}, "electron_density_of_states_mass_mₑ": 7.4, "effective_density_of_conduction_states_at_300_K_per_cm3": 5e+20, "conduction_bottom_at": "zone-boundary point k = (0, 1, 0)", "distance_to_the_next_conduction_band_eV": 0.0, "hole_mass_mₑ": 2.4, "hole_masses_by_direction_mₑ": {"at 2° from [101]": 1.2, "along b": 4.1, "at 23° from a": 5.4}, "hole_density_of_states_mass_mₑ": 2.5, "effective_density_of_valence_states_at_300_K_per_cm3": 9.7e+19, "valence_top_at": "zone-boundary point k = (0, 1, 0)", "distance_to_the_next_valence_band_eV": 0.14}, "structure": {"cell": {"a": 7.058, "b": 14.089, "c": 11.348, "beta": 99.61}, "sites": [["C", "8f", 0.0881, 0.1538, 0.01], ["C", "8f", 0.1494, 0.1784, 0.1291], ["C", "8f", 0.1507, 0.0719, 0.9603], ["C", "8f", 0.1624, 0.4648, 0.8478], ["C", "8f", 0.2223, 0.4874, 0.968], ["C", "8f", 0.2272, 0.3821, 0.7992], ["H", "8f", 0.0991, 0.2432, 0.1646], ["H", "8f", 0.1016, 0.0559, 0.8669], ["H", "8f", 0.1698, 0.449, 0.5053], ["H", "8f", 0.1819, 0.3643, 0.7059], ["O", "8f", 0.0754, 0.2948, 0.525], ["O", "8f", 0.1339, 0.184, 0.6588], ["N", "8f", 0.0489, 0.2148, 0.5631], ["Se", "4e", 0, 0.4475, 0.25]], "relaxed_in": "r²SCAN+rVV10", "starting_structure": "a measured one from the Crystallography Open Database"}, "ground_state": {"method": "r²SCAN+rVV10", "program": "dft", "energy_above_hull_meV_per_atom": 483, "magnetic_order": "none"}, "notes_on_the_results": {"notes": ["The remaining notes are on the crystal's structure and ground state.", "In our tests on crystals of molecules, so narrow a gap in r²SCAN+rVV10 was typically 25 to 40% narrower than HSE06's, which may itself be too narrow."]}, "run_times": {"this_property": ["r²SCAN+rVV10 single point with band energies, 5 runs (54 atoms, 24 k-points): from 9 s (bands at 34 k-points) to 51 s (bands at 320 k-points) on 16 vCPUs, summing to 3.0 min.", "BoltzTraP2, band interpolation and Boltzmann transport (54 atoms, 6 bands, 483 irreducible k-points): 4 s on 4 vCPUs (Intel Xeon).", "Together these used 49 vCPU-minutes."]}}